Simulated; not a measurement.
{"formula": "Be2(BO3)(OH)", "space_group": "Pbca", "property": "Bader charges", "method": {"name": "r²SCAN, with Bader's analysis of the density", "program": "our DFT code", "known_error": "In our tests on over 100 crystals, our DFT code's and VASP's mean charges of an element differed by 0.01 e in the median, and by about 0.3 e at most, in perchlorates, where our DFT code's match a calculation with all the electrons."}, "notes": ["Sites are numbered by element in the order of the structure's list, and are given only where an element's atoms differ by 0.05 e or more.", "A Bader charge is not an oxidation state: in a salt it's usually smaller, and in an alloy it also counts how the atoms share the space.", "Our own script averages the atoms' charges, and gives any maximum of the density on a bond between two like atoms of a non-metal or metalloid to those atoms.", "The remaining notes are on the crystal's structure and ground state.", "The gap in r²SCAN is typically 20 to 30% too narrow, by our tests."], "values": {"mean_charges_e": {"Be": 1.76, "H": 0.6, "B": 2.43, "O": -1.64}, "charges_of_unlike_sites_e": {"O1": -1.69, "O2": -1.69, "O3": -1.69, "O4": -1.48}, "mean_basin_volumes_Å3": {"Be": 1.4, "H": 1.9, "B": 1.6, "O": 14.8}}, "structure": {"cell": {"a": 4.426, "b": 9.762, "c": 12.139}, "sites": [["Be", "8c", 0.2227, 0.2365, 0.068], ["Be", "8c", 0.24, 0.0015, 0.1889], ["H", "8c", 0.0396, 0.186, 0.7237], ["B", "8c", 0.2267, 0.1057, 0.3933], ["O", "8c", 0.0825, 0.6, 0.1026], ["O", "8c", 0.1173, 0.687, 0.4658], ["O", "8c", 0.1187, 0.5368, 0.3125], ["O", "8c", 0.2051, 0.1618, 0.6746]], "relaxed_in": "r²SCAN", "starting_structure": "a calculated one from the Materials Project"}, "ground_state": {"method": "r²SCAN", "program": "our DFT code", "energy_above_hull_meV_per_atom": 0, "magnetic_order": "none"}, "run_times": {"this_property": ["Our DFT code, r²SCAN single point with Bader charges (64 atoms, 84 k-points): 30 s on 16 vCPUs (AMD EPYC)."]}}